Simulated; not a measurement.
{"series": "Ions by the loss of O from NbOClₙ, in the gas", "what_changes": "the number of Cl ligands, n", "about": "These values are gathered from the members' own records, and the series may have further members that aren't given here. A pair of members is compared in the methods that have both. The methods disagree on it if two put it in opposite orders, each by more than any stated margin, and it's otherwise too close to tell if one is within that margin. Signs are counted likewise. A percentage is null where the mean size is within the margin. Agreement between methods doesn't show that they're right.", "quantities": [{"quantity": "the threshold at 0 K of dissociative attachment, with the electron on what is lost, in eV", "methods_and_checks": ["A threshold is the least energy that an electron has to bring for the parts at rest, with no barrier or resonance calculated, and a negative one means that the step gives out energy. Single points in PySCF, in a triple-zeta basis with diffuse functions (quadruple zeta for CCSD(T)), on ωB97X-D3(BJ) structures, with a shared spin–orbit shift and, unless the value is vertical, zero-point energy. A member may never have been made. Each ion has the lowest form that any start reached. Other isomers weren't searched for, and may lie lower. Thresholds of attachment aren't checked against measurements."], "members": [{"member": "e⁻ + NbO → Nb + O⁻", "note": "ωB97M-V is 0.45 eV from CCSD(T) for this value, so the main value is unsure.", "ωB97M-V": 5.91, "PBE0-D3(BJ)": 5.96, "r²SCAN-D4": 6.04, "B2GP-PLYP-D3(BJ)": 6.42, "CCSD(T)": 6.36}, {"member": "e⁻ + NbOCl → NbCl + O⁻", "ωB97M-V": 5.94, "PBE0-D3(BJ)": 5.92, "r²SCAN-D4": 6.05, "B2GP-PLYP-D3(BJ)": 6.35, "CCSD(T)": 6.28}, {"member": "e⁻ + NbOCl2 → NbCl2 + O⁻", "ωB97M-V": 5.75, "PBE0-D3(BJ)": 5.75, "r²SCAN-D4": 5.96, "B2GP-PLYP-D3(BJ)": 6.14, "CCSD(T)": 6.06}, {"member": "e⁻ + NbOCl3 → NbCl3 + O⁻", "note": "ωB97M-V is 0.44 eV from CCSD(T) for this value, so the main value is unsure.", "ωB97M-V": 5.83, "PBE0-D3(BJ)": 5.92, "r²SCAN-D4": 6.18, "B2GP-PLYP-D3(BJ)": 6.38, "CCSD(T)": 6.27}], "agreement": {"margin": 0.05, "all methods": {"on_each_member's_sign": {"agree": 4, "disagree": 0}, "on_each_pair's_order": {"agree": 3, "disagree": 2, "too_close_to_tell": 1}}, "PBE0-D3(BJ) against ωB97M-V": {"on_each_member's_sign": {"agree": 4, "disagree": 0}, "on_each_pair's_order": {"agree": 3, "disagree": 0, "too_close_to_tell": 3}, "mean_difference": 0.03, "mean_absolute_difference_as_percent_of_the_mean_size": 0.7, "mean_absolute_difference_in_changes_between_members_as_percent_of_their_mean_size": 58.5}, "r²SCAN-D4 against ωB97M-V": {"on_each_member's_sign": {"agree": 4, "disagree": 0}, "on_each_pair's_order": {"agree": 3, "disagree": 2, "too_close_to_tell": 1}, "mean_difference": 0.2, "mean_absolute_difference_as_percent_of_the_mean_size": 3.4, "mean_absolute_difference_in_changes_between_members_as_percent_of_their_mean_size": 123.1}, "B2GP-PLYP-D3(BJ) against ωB97M-V": {"on_each_member's_sign": {"agree": 4, "disagree": 0}, "on_each_pair's_order": {"agree": 3, "disagree": 0, "too_close_to_tell": 3}, "mean_difference": 0.465, "mean_absolute_difference_as_percent_of_the_mean_size": 7.9, "mean_absolute_difference_in_changes_between_members_as_percent_of_their_mean_size": 89.2}, "CCSD(T) against ωB97M-V": {"on_each_member's_sign": {"agree": 4, "disagree": 0}, "on_each_pair's_order": {"agree": 4, "disagree": 0, "too_close_to_tell": 2}, "mean_difference": 0.385, "mean_absolute_difference_as_percent_of_the_mean_size": 6.6, "mean_absolute_difference_in_changes_between_members_as_percent_of_their_mean_size": 80.0}}}, {"quantity": "the threshold at 0 K of dissociative ionisation, in eV", "methods_and_checks": ["A threshold is the least energy that an electron has to bring for the parts at rest, with no barrier or resonance calculated, and a negative one means that the step gives out energy. Single points in PySCF, in a triple-zeta basis with diffuse functions (quadruple zeta for CCSD(T)), on ωB97X-D3(BJ) structures, with a shared spin–orbit shift and, unless the value is vertical, zero-point energy. A member may never have been made. Each ion has the lowest form that any start reached. Other isomers weren't searched for, and may lie lower. The check that follows covers only the members that are marked as within it. On 16 measured thresholds of dissociative ionisation (of halomethanes, three hydrides and three carbonyls), ωB97M-V is off by a mean of 0.25 eV (2.1%), which passes the limit of 3% that was set beforehand, as do its trends."], "members": [{"member": "e⁻ + NbO → Nb⁺ + O + 2 e⁻", "note": "ωB97M-V is 0.55 eV from CCSD(T) for this value, so the main value is unsure. CCSD(T) is unsure, since its triples move it by 0.77 eV for this value. Its own record has more doubts.", "ωB97M-V": 13.96, "PBE0-D3(BJ)": 14.2, "r²SCAN-D4": 14.6, "B2GP-PLYP-D3(BJ)": 14.46, "CCSD(T)": 14.51}, {"member": "e⁻ + NbOCl → NbCl⁺ + O + 2 e⁻", "note": "CCSD(T) is unsure, since its triples move it by 0.60 eV for this value.", "ωB97M-V": 14.58, "PBE0-D3(BJ)": 14.54, "r²SCAN-D4": 14.84, "B2GP-PLYP-D3(BJ)": 14.83, "CCSD(T)": 14.81}, {"member": "e⁻ + NbOCl2 → NbCl2⁺ + O + 2 e⁻", "ωB97M-V": 15.24, "PBE0-D3(BJ)": 15.16, "r²SCAN-D4": 15.45, "B2GP-PLYP-D3(BJ)": 15.55, "CCSD(T)": 15.58}, {"member": "e⁻ + NbOCl3 → NbCl3⁺ + O + 2 e⁻", "ωB97M-V": 15.4, "PBE0-D3(BJ)": 15.3, "r²SCAN-D4": 15.53, "B2GP-PLYP-D3(BJ)": 15.66, "CCSD(T)": 15.64}], "agreement": {"margin": 0.05, "all methods": {"on_each_member's_sign": {"agree": 4, "disagree": 0}, "on_each_pair's_order": {"agree": 6, "disagree": 0}}, "PBE0-D3(BJ) against ωB97M-V": {"on_each_member's_sign": {"agree": 4, "disagree": 0}, "on_each_pair's_order": {"agree": 6, "disagree": 0}, "mean_difference": 0.005, "mean_absolute_difference_as_percent_of_the_mean_size": 0.8, "mean_absolute_difference_in_changes_between_members_as_percent_of_their_mean_size": 21.3}, "r²SCAN-D4 against ωB97M-V": {"on_each_member's_sign": {"agree": 4, "disagree": 0}, "on_each_pair's_order": {"agree": 6, "disagree": 0}, "mean_difference": 0.31, "mean_absolute_difference_as_percent_of_the_mean_size": 2.1, "mean_absolute_difference_in_changes_between_members_as_percent_of_their_mean_size": 31.7}, "B2GP-PLYP-D3(BJ) against ωB97M-V": {"on_each_member's_sign": {"agree": 4, "disagree": 0}, "on_each_pair's_order": {"agree": 6, "disagree": 0}, "mean_difference": 0.33, "mean_absolute_difference_as_percent_of_the_mean_size": 2.2, "mean_absolute_difference_in_changes_between_members_as_percent_of_their_mean_size": 16.1}, "CCSD(T) against ωB97M-V": {"on_each_member's_sign": {"agree": 4, "disagree": 0}, "on_each_pair's_order": {"agree": 6, "disagree": 0}, "mean_difference": 0.34, "mean_absolute_difference_as_percent_of_the_mean_size": 2.3, "mean_absolute_difference_in_changes_between_members_as_percent_of_their_mean_size": 21.3}}}, {"quantity": "the threshold at 0 K of dissociative attachment, with the electron on what remains, in eV", "methods_and_checks": ["A threshold is the least energy that an electron has to bring for the parts at rest, with no barrier or resonance calculated, and a negative one means that the step gives out energy. Single points in PySCF, in a triple-zeta basis with diffuse functions (quadruple zeta for CCSD(T)), on ωB97X-D3(BJ) structures, with a shared spin–orbit shift and, unless the value is vertical, zero-point energy. A member may never have been made. Each ion has the lowest form that any start reached. Other isomers weren't searched for, and may lie lower. Thresholds of attachment aren't checked against measurements."], "members": [{"member": "e⁻ + NbO → Nb⁻ + O", "note": "One determinant may give only part of the spin–orbit lowering of the free Nb⁻, so thresholds that produce it may be too high.", "ωB97M-V": 6.67, "PBE0-D3(BJ)": 6.84, "r²SCAN-D4": 7.06, "B2GP-PLYP-D3(BJ)": 7.12, "CCSD(T)": 6.9}, {"member": "e⁻ + NbOCl → NbCl⁻ + O", "note": "CCSD(T) is unsure, since its triples move it by 0.63 eV for this value. The quartet of NbCl⁻ lies too close to its sextet to be sure of its spin.", "ωB97M-V": 6.39, "PBE0-D3(BJ)": 6.18, "r²SCAN-D4": 6.38, "B2GP-PLYP-D3(BJ)": 6.76, "CCSD(T)": 6.6}, {"member": "e⁻ + NbOCl2 → NbCl2⁻ + O", "note": "The methods disagree on the spin of NbCl2⁻: the quintet is lower in PBE0-D3(BJ) and r²SCAN-D4, by up to 0.48 eV. The relaxed NbCl2⁻ is taken as the triplet in every method. The methods disagree on the spin of NbCl2⁻: the singlet is lower in r²SCAN-D4, by up to 0.03 eV. The relaxed NbCl2⁻ is taken as the triplet in every method.", "ωB97M-V": 5.75, "PBE0-D3(BJ)": 6.03, "r²SCAN-D4": 6.52, "B2GP-PLYP-D3(BJ)": 6.21, "CCSD(T)": 6.08}, {"member": "e⁻ + NbOCl3 → NbCl3⁻ + O", "note": "ωB97M-V is 0.41 eV from CCSD(T) for this value, so the main value is unsure. CCSD(T) is unsure, since its triples move it by 0.86 eV for this value.", "ωB97M-V": 5.13, "PBE0-D3(BJ)": 5.18, "r²SCAN-D4": 5.65, "B2GP-PLYP-D3(BJ)": 5.71, "CCSD(T)": 5.54}], "agreement": {"margin": 0.05, "all methods": {"on_each_member's_sign": {"agree": 4, "disagree": 0}, "on_each_pair's_order": {"agree": 5, "disagree": 1}}, "PBE0-D3(BJ) against ωB97M-V": {"on_each_member's_sign": {"agree": 4, "disagree": 0}, "on_each_pair's_order": {"agree": 6, "disagree": 0}, "mean_difference": 0.0725, "mean_absolute_difference_as_percent_of_the_mean_size": 3.0, "mean_absolute_difference_in_changes_between_members_as_percent_of_their_mean_size": 30.2}, "r²SCAN-D4 against ωB97M-V": {"on_each_member's_sign": {"agree": 4, "disagree": 0}, "on_each_pair's_order": {"agree": 5, "disagree": 1}, "mean_difference": 0.417, "mean_absolute_difference_as_percent_of_the_mean_size": 7.1, "mean_absolute_difference_in_changes_between_members_as_percent_of_their_mean_size": 47.0}, "B2GP-PLYP-D3(BJ) against ωB97M-V": {"on_each_member's_sign": {"agree": 4, "disagree": 0}, "on_each_pair's_order": {"agree": 6, "disagree": 0}, "mean_difference": 0.465, "mean_absolute_difference_as_percent_of_the_mean_size": 7.8, "mean_absolute_difference_in_changes_between_members_as_percent_of_their_mean_size": 12.2}, "CCSD(T) against ωB97M-V": {"on_each_member's_sign": {"agree": 4, "disagree": 0}, "on_each_pair's_order": {"agree": 6, "disagree": 0}, "mean_difference": 0.295, "mean_absolute_difference_as_percent_of_the_mean_size": 4.9, "mean_absolute_difference_in_changes_between_members_as_percent_of_their_mean_size": 13.3}}}]}